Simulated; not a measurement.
{"property": "migration barrier of a dopant or an impurity", "host": "Mo", "host_structure": "bcc", "guest": "He", "defect": "interstitial He", "definition": "The highest point of the lowest path that was found on which the guest can travel without end in at least one direction, counted from the defect's lowest form (a form is a relaxed local minimum). As for diffusion in equilibrium, the path needn't pass through that form, though a guest that starts there has to get out of it first. The guest may take a host atom's site while that atom stays beside it (within 3.3 Å for the lowest form, unless the path has a lower one, and about 4.7 Å on the way). It leaves out the energy to form the defect, and any trapping at others.", "method": "Plane-wave PAW DFT in our DFT code, on the host's r²SCAN lattice, with the supercell fixed and all atoms free. Forms were relaxed from many starts and joined by climbing-image elastic bands, in r²SCAN at 420 eV, in 128 sites with 2×2×2 k-points. In all it took 25 relaxations and 19 bands in r²SCAN. r²SCAN's barrier is from single points on the deciding structures, at 520 eV with 4×4×4 k-points. It has no spin polarisation. There is no zero-point, thermal, spin–orbit or added dispersion term.", "known_errors": "r²SCAN missed 13 measured barriers of H, C, N and O in elemental metals by 0.18 eV on average (at worst 0.60 too high). No compound was checked. The search can miss a lower form or path. A second one, with other random starts and twice the effort, moved 3 of 97 barriers by over 0.1 eV. VASP, on the same structures, came within 0.02 eV of 18 r²SCAN barriers of closed-shell defects in hosts with a gap, on average, and 0.11 at worst.", "migration_barrier_eV": {"r2SCAN": 0.06}, "r2SCAN_barrier_is_for_travel": "in all three dimensions", "directions": {"about": "These are r²SCAN's as relaxed, and those by extent count from form A. Directions and planes are in the conventional cell, and stand for their equivalents, which together may span more dimensions than one path does. All but the lowest had a lighter search, and so are upper bounds.", "r2SCAN_barriers_by_extent_of_travel_eV": {"in all three dimensions": 0.07}}, "path": {"about": "Structures and energies here are r²SCAN's as relaxed, before the final single points, and energies count from form A. A letter stands for all of a form's copies by symmetry, and a hop may be taken either way. Up to five of the lowest forms are listed, with those on the path. Other atoms than those named may lie well off their sites.", "forms": {"A": {"r2SCAN_energy_eV": 0.0, "is": "He between the sites. Nearest to the guest are 4 Mo at 1.94 Å."}}, "hops": [{"hop": 1, "between": ["A", "A"], "largest_moves": "He by 1.1 Å", "r2SCAN_energies_along_it_eV": [0.0, 0.06, 0.07, 0.06, 0.0], "is_the_highest": true}], "a_sequence_of_hops_that_repeats": [1], "at_the_highest_saddle": "Nearest to the guest are 3 Mo at 1.84 to 1.89 Å."}, "r2SCAN_as_relaxed_by_sites_in_the_supercell_eV": {"128": 0.07}, "structures": {"about": "The cells are the host's r²SCAN ones. The atoms are those within 4.5 Å of the guest, in Å from it, as r²SCAN relaxed them. The saddle needn't lie beside the lowest form.", "space_group": "Im-3m (229)", "conventional_cell_ang": [[3.151, 0.0, 0.0], [0.0, 3.151, 0.0], [0.0, 0.0, 3.151]], "supercell_ang": [[0.0, 12.605, 0.0], [12.605, 0.0, 0.0], [0.0, 0.0, -12.605]], "lowest_form": ["He 0.00 0.00 0.00", "Mo 1.72 0.00 0.89", "Mo -1.72 0.00 0.88", "Mo 0.00 -1.72 -0.89", "Mo 0.00 1.72 -0.89", "Mo 0.00 1.59 2.37", "Mo 0.00 -1.59 2.37", "Mo 1.59 0.00 -2.37", "Mo -1.59 0.00 -2.38", "Mo 1.58 3.16 0.80", "Mo 1.58 -3.16 0.80", "Mo 3.16 -1.58 -0.80", "Mo 3.16 1.58 -0.80", "Mo -1.58 -3.16 0.80", "Mo -1.58 3.16 0.80", "Mo -3.16 -1.58 -0.80", "Mo -3.16 1.58 -0.80", "Mo 3.16 -1.58 2.37", "Mo 3.16 1.58 2.37", "Mo -3.17 1.58 2.37", "Mo -3.17 -1.58 2.37", "Mo 1.58 -3.17 -2.37", "Mo 1.58 3.17 -2.37", "Mo -1.58 -3.17 -2.37", "Mo -1.58 3.17 -2.37", "Mo 1.58 0.00 3.97", "Mo -1.58 0.00 3.97", "Mo 0.00 -1.58 -3.98", "Mo 0.00 1.58 -3.98"], "highest_saddle": ["He 0.00 0.00 0.00", "Mo 0.00 -1.30 -1.30", "Mo -1.74 0.51 0.51", "Mo 1.74 0.51 0.51", "Mo 0.00 -1.18 2.09", "Mo 0.00 2.09 -1.18", "Mo 0.00 2.03 2.03", "Mo -1.58 0.45 -2.70", "Mo -1.58 -2.70 0.45", "Mo 1.58 -2.70 0.45", "Mo 1.58 0.45 -2.70", "Mo -3.16 -1.14 -1.14", "Mo 3.16 -1.14 -1.14", "Mo -3.17 -1.14 2.03", "Mo -3.17 2.03 -1.14", "Mo 3.17 2.03 -1.14", "Mo 3.17 -1.14 2.03", "Mo -1.58 0.45 3.62", "Mo -1.58 3.62 0.45", "Mo 1.58 3.62 0.45", "Mo 1.58 0.45 3.62", "Mo -1.59 -2.73 -2.73", "Mo 1.59 -2.73 -2.73", "Mo -3.17 2.03 2.03", "Mo 3.17 2.03 2.03", "Mo 0.00 -4.32 -1.14", "Mo 0.00 -1.14 -4.32"]}, "warnings_in_any_run_including_those_set_aside": {"cutoff_below_recommended": "The cutoff of 520 eV is below the recommended 700 eV."}, "run_times": ["a stretch of the search, which is many r²SCAN relaxations and elastic bands, in our DFT code, 4 runs (129 atoms): 1,080 to 6,880 s each on 32 vCPUs (AMD EPYC).", "r²SCAN single point, at the higher cutoff and on the finer mesh, in our DFT code, 2 runs (129 atoms): 283 to 308 s each on 16 vCPUs (AMD EPYC).", "r²SCAN single point, at the higher cutoff and on the finer mesh, in our DFT code, 2 runs (129 atoms): 461 to 462 s each on 32 vCPUs (AMD EPYC)."]}